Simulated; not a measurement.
{"material": "amorphous SiO₂/largely crystalline HfO₂ with an oxide layer of U, at 3.6×10¹⁴ cations/cm²", "family": "thinner and thicker dipole layers between amorphous silica and largely crystalline hafnia", "design": {"dopant": "U", "codopant": null, "share": 50, "cations": 4}, "added_cations_1e14_per_cm2": {"U": 3.63}, "method": "Learned potentials made this structure. NEP89 quenched the two films, and PET-MAD relaxed them, and then, with every mass set to 25 u, melted the middle of the stack at 5000 K, held it at 3200 K for 4.5 ps, cooled it to 1400 K in 9 ps and then to 100 K, and relaxed it. r²SCAN at 500 eV (PAW, Γ point, dipole correction) then relaxed it for up to 12 steps, towards 0.12 eV/Å. Atoms tagged 0 stayed where the potentials put them, and those tagged 2 moved as one body. The undoped stacks' and crystalline oxides' values were calculated beforehand in the DFT code, with the same PAW files. A threshold shift is the vacuum step of a blank, which is the same stack with a layer of HfO₂, less this stack's. The blank's layer has as many cations as this one. What HSE06 adds to the blank is taken from a blank with eight. No cell was tested for whether bonds still join the silica to the hafnia.", "check_against_measurements": "At this dose the method failed its check. With La, Al and Y, mean shifts from the blank were 0.165 V off, where predicting no shift gives 0.166, though the three came out in the measured order. From the stack with no layer, which wasn't the check's zero, they were 0.05 V off. The measured values were interpolated or scaled from other doses, and the other elements and quantities are unchecked at this one. No measured shift was compared for U.", "limits": "There is no silicon channel, gate metal or fixed charge, and the layer was put at the interface by hand. The potentials have no explicit long-range electrostatics. PET-MAD's energies favour large dipoles more than r²SCAN's do, so it probably exaggerates differences between layers. The slab's free faces can set its gap. The melt's height is fixed by an assumed volume for each oxide, which the added thickness mostly repeats.", "note": "This is one small glass. Its step scatters from glass to glass by 0.6 to 1.2 V, depending on the layer, so only the mean of many is a prediction. A state's shares are as the DFT code divides it among the atoms, and another division would give other shares.", "zero_of_the_shifts": "The blank only adds HfO₂ to HfO₂, which should shift nothing, yet its vacuum step lies 0.21 ± 0.05 V from that of the stack with no layer, for an unknown cause. So the zero of these shifts is unsure by about that much, and those from the blank were mostly more negative than the measured ones.", "threshold_shift_of_all_cells_V": {"mean": -0.295, "standard_error": 0.068, "cells": 122, "mean_from_the_stack_with_no_layer": -0.094}, "r2SCAN": {"vacuum_step_hafnia_less_silica_eV": -1.546, "slab_gap_eV": 1.216, "highest_filled_state_shares": {"Si": 0.01, "O": 0.73, "Hf": 0.01, "U": 0.26}, "lowest_empty_state_shares": {"Si": 0.0, "O": 0.12, "Hf": 0.01, "U": 0.87}, "threshold_shift_V": 0.015, "largest_force_left_eV_per_angstrom": 0.281, "dopants": {"U": {"effective_coordination_number": 4.92, "oxygen_bond_angstrom": 2.046, "share_of_its_oxygens_on_Si": 0.4, "share_of_its_oxygens_on_Hf": 0.45}}, "Si_O_Si_bridges": 42, "oxygens_on_one_Si": 12, "O_O_bonds": 0}, "structure_from_the_learned_potentials": {"cell_angstrom": [10.5, 10.5, 28.0], "elements": "Si O O Si O O O O O O O O O O Si O O O O Si O Si O Si O O O Si O O Si O Si Si O O O O O Si O O Si Si Si Si Si O O O O O O Si Si O O O Si Si Si Si O O O O O O Si Si O O O O Hf O O Hf Hf O O Hf O O O O O Hf Hf O O Hf Hf O O Hf O O O O O Hf O O O Hf Hf Hf O O Hf O O O Hf O O O O O O O O Hf O Hf Hf Hf Hf O O O O O O O O Hf Hf Hf Hf O O O O U U U O O O O O O O O U O O O", "tags": "1001111100110100100000001010110110011001000101000001100100111100111110012212212222211111122211212111212122211212122211221122112121112212122211111111111111111111", "positions_angstrom": [[5.734, 5.793, 9.636], [6.033, 1.217, 6.057], [3.886, 8.082, 8.373], [2.873, 2.13, 14.087], [1.374, 0.154, 11.456], [9.407, 4.531, 11.78], [10.095, 0.402, 9.554], [6.89, 6.924, 9.834], [4.447, 2.524, 7.783], [1.002, 2.716, 5.02], [2.578, 2.342, 12.487], [7.768, 2.601, 11.31], [8.086, 0.843, 7.743], [1.405, 7.81, 9.45], [3.244, 1.565, 8.313], [6.092, 9.52, 7.589], [2.161, 0.735, 14.548], [9.304, 9.105, 7.792], [6.905, 5.936, 5.785], [1.547, 9.244, 5.624], [5.449, 5.414, 8.036], [9.769, 4.477, 8.253], [0.288, 3.91, 7.152], [2.596, 6.413, 5.747], [5.536, 1.712, 10.816], [10.462, 9.365, 5.345], [7.792, 9.751, 9.812], [6.982, 0.121, 6.759], [0.689, 8.32, 17.306], [0.808, 6.282, 11.553], [2.14, 1.703, 5.635], [7.858, 9.672, 17.329], [5.854, 2.751, 14.31], [4.805, 9.402, 8.56], [7.857, 9.764, 5.691], [9.227, 3.393, 9.319], [0.37, 5.227, 13.941], [8.753, 5.523, 7.562], [1.642, 5.239, 5.149], [2.639, 1.146, 11.385], [5.622, 3.816, 5.884], [9.032, 7.354, 5.728], [8.516, 5.862, 5.998], [6.251, 3.098, 11.328], [4.952, 2.414, 6.233], [10.312, 0.424, 11.182], [9.152, 8.893, 6.156], [4.192, 6.049, 5.727], [2.104, 0.169, 5.083], [2.278, 7.878, 5.042], [9.487, 4.816, 5.137], [2.809, 1.774, 9.869], [9.857, 9.941, 15.648], [5.515, 5.344, 6.4], [2.284, 7.912, 8.124], [5.206, 9.515, 10.102], [2.138, 6.531, 7.302], [2.01, 1.713, 7.271], [8.856, 10.314, 8.745], [10.179, 5.708, 12.547], [0.343, 6.782, 10.081], [9.205, 3.168, 10.946], [3.814, 0.082, 8.151], [1.738, 9.137, 7.227], [0.18, 5.475, 9.173], [10.195, 2.028, 11.504], [4.466, 6.387, 10.511], [3.858, 0.179, 11.879], [5.359, 0.168, 11.279], [0.465, 4.179, 5.562], [3.65, 2.209, 5.285], [6.438, 9.901, 12.17], [7.334, 10.074, 22.914], [2.086, 3.063, 22.931], [4.855, 6.273, 17.693], [2.086, 10.067, 22.919], [4.53, 6.56, 22.98], [9.839, 6.093, 17.774], [5.959, 3.063, 21.44], [9.774, 3.067, 22.977], [7.334, 3.07, 22.907], [0.714, 10.068, 21.447], [9.775, 6.57, 22.971], [4.04, 4.388, 18.068], [7.105, 1.922, 17.23], [3.16, 5.785, 13.36], [1.388, 3.063, 19.164], [9.442, 7.938, 14.677], [8.123, 2.622, 18.77], [2.086, 6.57, 22.93], [4.53, 3.058, 22.975], [0.716, 3.069, 21.456], [2.189, 4.882, 18.81], [3.083, 8.999, 16.747], [10.099, 4.818, 21.162], [2.015, 8.323, 18.767], [2.122, 8.315, 20.967], [3.34, 9.927, 19.077], [6.023, 9.936, 19.26], [1.159, 0.516, 17.15], [7.371, 8.317, 20.962], [7.618, 0.097, 15.453], [10.097, 8.319, 21.156], [3.36, 6.78, 18.792], [2.125, 4.82, 20.974], [8.629, 8.318, 22.544], [3.378, 1.31, 22.552], [9.838, 9.884, 17.78], [5.613, 10.451, 15.902], [7.372, 4.825, 20.958], [2.032, 1.168, 18.783], [4.529, 10.06, 22.978], [8.944, 4.374, 18.234], [9.775, 10.068, 22.97], [8.625, 1.318, 22.541], [7.369, 1.318, 20.956], [6.202, 6.53, 19.225], [2.676, 8.125, 11.79], [10.098, 1.321, 21.157], [4.842, 1.311, 21.156], [6.416, 7.226, 12.373], [0.809, 9.975, 19.387], [4.848, 4.814, 21.165], [3.378, 8.31, 22.553], [9.41, 1.182, 18.528], [5.311, 2.866, 17.431], [8.626, 4.818, 22.544], [7.172, 8.274, 18.824], [5.96, 10.064, 21.445], [6.151, 3.114, 19.247], [5.721, 3.71, 15.654], [9.064, 7.808, 18.65], [2.122, 1.323, 20.968], [4.846, 8.312, 21.162], [3.739, 6.162, 15.998], [7.336, 6.569, 22.923], [4.389, 8.292, 13.967], [0.716, 6.568, 21.453], [5.965, 6.564, 21.45], [3.381, 4.811, 22.558], [1.523, 9.696, 15.562], [0.88, 6.482, 19.319], [6.039, 4.324, 10.314], [4.464, 1.896, 14.334], [3.818, 1.552, 17.734], [2.152, 5.603, 14.928], [4.736, 9.985, 17.539], [4.329, 7.583, 12.262], [1.183, 5.295, 17.064], [5.697, 8.073, 17.298], [9.426, 7.554, 10.326], [9.146, 6.913, 12.962], [5.872, 3.515, 12.862], [1.014, 7.962, 14.639], [9.367, 9.858, 11.956], [7.799, 9.016, 14.375], [7.796, 8.346, 11.302], [9.066, 6.643, 16.068], [2.448, 3.462, 14.928], [7.109, 1.727, 14.431]]}, "structure_after_r2SCAN": {"cell_angstrom": [10.5, 10.5, 28.0], "elements": "Si O O Si O O O O O O O O O O Si O O O O Si O Si O Si O O O Si O O Si O Si Si O O O O O Si O O Si Si Si Si Si O O O O O O Si Si O O O Si Si Si Si O O O O O O Si Si O O O O Hf O O Hf Hf O O Hf O O O O O Hf Hf O O Hf Hf O O Hf O O O O O Hf O O O Hf Hf Hf O O Hf O O O Hf O O O O O O O O Hf O Hf Hf Hf Hf O O O O O O O O Hf Hf Hf Hf O O O O U U U O O O O O O O O U O O O", "tags": "1001111100110100100000001010110110011001000101000001100100111100111110012212212222211111122211212111212122211212122211221122112121112212122211111111111111111111", "positions_angstrom": [[5.694, 5.794, 9.649], [6.033, 1.217, 6.057], [3.886, 8.082, 8.373], [3.089, 1.969, 14.019], [1.386, 0.124, 11.452], [9.342, 4.466, 11.737], [10.074, 0.398, 9.557], [6.891, 6.901, 9.965], [4.447, 2.524, 7.783], [1.002, 2.716, 5.02], [2.741, 2.276, 12.442], [7.757, 2.487, 11.129], [8.086, 0.843, 7.743], [1.378, 7.81, 9.438], [3.244, 1.565, 8.313], [6.092, 9.52, 7.589], [2.394, 0.569, 14.405], [9.304, 9.105, 7.792], [6.905, 5.936, 5.785], [1.547, 9.244, 5.624], [5.449, 5.414, 8.036], [9.769, 4.477, 8.253], [0.288, 3.91, 7.152], [2.596, 6.413, 5.747], [5.467, 1.715, 10.797], [10.462, 9.365, 5.345], [7.803, 9.674, 9.815], [6.982, 0.121, 6.759], [1.039, 7.887, 17.059], [0.805, 6.197, 11.524], [2.14, 1.703, 5.635], [8.31, 9.408, 17.144], [6.097, 2.623, 14.204], [4.805, 9.402, 8.56], [7.857, 9.764, 5.691], [9.272, 3.348, 9.282], [0.488, 4.969, 13.821], [8.753, 5.523, 7.562], [1.642, 5.239, 5.149], [2.675, 1.083, 11.357], [5.622, 3.816, 5.884], [9.032, 7.354, 5.728], [8.516, 5.862, 5.998], [6.275, 3.069, 11.257], [4.952, 2.414, 6.233], [10.329, 0.408, 11.17], [9.152, 8.893, 6.156], [4.192, 6.049, 5.727], [2.104, 0.169, 5.083], [2.278, 7.878, 5.042], [9.487, 4.816, 5.137], [2.795, 1.737, 9.862], [10.236, 9.704, 15.418], [5.515, 5.344, 6.4], [2.284, 7.912, 8.124], [5.249, 9.482, 10.098], [2.138, 6.531, 7.302], [2.01, 1.713, 7.271], [8.844, 10.302, 8.741], [10.208, 5.569, 12.522], [0.341, 6.768, 10.084], [9.203, 3.102, 10.896], [3.814, 0.082, 8.151], [1.738, 9.137, 7.227], [0.161, 5.484, 9.165], [10.193, 1.997, 11.528], [4.431, 6.406, 10.484], [3.879, 0.055, 11.818], [5.391, 0.165, 11.244], [0.465, 4.179, 5.562], [3.65, 2.209, 5.285], [6.522, 9.983, 12.14], [7.792, 9.696, 22.678], [2.544, 2.685, 22.696], [5.274, 5.881, 17.355], [2.544, 9.69, 22.684], [4.987, 6.182, 22.745], [10.244, 5.874, 17.565], [6.416, 2.685, 21.204], [10.231, 2.689, 22.742], [7.791, 2.693, 22.672], [1.171, 9.691, 21.212], [10.233, 6.192, 22.736], [4.492, 4.0, 17.86], [7.749, 1.761, 16.926], [3.258, 5.734, 13.173], [1.784, 2.742, 18.934], [9.572, 7.794, 14.651], [8.689, 2.357, 18.527], [2.544, 6.192, 22.694], [4.987, 2.68, 22.74], [1.173, 2.692, 21.221], [2.635, 4.526, 18.572], [3.458, 8.533, 16.658], [10.556, 4.44, 20.926], [2.398, 7.92, 18.524], [2.58, 7.938, 20.732], [3.728, 9.523, 18.947], [6.429, 9.58, 19.033], [1.725, 0.009, 16.89], [7.828, 7.94, 20.727], [8.02, 0.068, 15.35], [10.555, 7.941, 20.92], [3.791, 6.396, 18.499], [2.583, 4.443, 20.739], [9.086, 7.94, 22.309], [3.836, 0.933, 22.317], [10.306, 9.572, 17.513], [6.024, 10.531, 16.026], [7.83, 4.448, 20.723], [2.329, 0.832, 18.549], [4.987, 9.683, 22.742], [9.436, 4.127, 18.049], [10.233, 9.69, 22.735], [9.083, 0.94, 22.306], [7.827, 0.941, 20.72], [6.629, 6.177, 18.912], [2.565, 8.112, 11.681], [10.555, 0.944, 20.922], [5.3, 0.934, 20.92], [6.149, 7.403, 12.455], [1.207, 9.585, 19.15], [5.305, 4.436, 20.929], [3.836, 7.932, 22.318], [10.048, 0.954, 18.228], [5.77, 2.446, 17.265], [9.083, 4.44, 22.309], [7.595, 7.936, 18.57], [6.418, 9.686, 21.21], [6.662, 2.698, 19.011], [6.069, 3.529, 15.587], [9.502, 7.534, 18.502], [2.58, 0.945, 20.732], [5.304, 7.934, 20.927], [4.036, 5.856, 15.743], [7.793, 6.192, 22.688], [3.651, 8.489, 14.027], [1.174, 6.191, 21.217], [6.422, 6.186, 21.214], [3.839, 4.434, 22.322], [2.074, 9.257, 15.171], [1.319, 6.121, 19.094], [6.031, 4.325, 10.3], [4.697, 1.777, 14.256], [4.205, 1.203, 17.696], [2.314, 5.421, 14.776], [5.027, 9.622, 17.429], [4.181, 7.68, 12.219], [1.557, 5.019, 16.825], [6.063, 7.783, 17.054], [9.43, 7.554, 10.384], [9.168, 6.772, 12.952], [6.034, 3.474, 12.815], [1.118, 7.566, 14.452], [9.387, 9.814, 11.922], [7.966, 8.948, 14.288], [7.802, 8.334, 11.36], [9.213, 6.441, 15.997], [2.662, 3.32, 14.834], [7.345, 1.583, 14.23]]}, "run_times": ["melt and quench of 2 cells with the learned potential PET-MAD, 64 runs (160 atoms): 1,976 to 4,891 s each on 4 vCPUs (AMD EPYC, Intel Xeon).", "r²SCAN relaxation, 128 runs (160 atoms): 357 to 4,882 s each on 16 vCPUs (AMD EPYC, Intel Xeon).", "HSE06 single point, 4 runs (160 atoms): 571 to 777 s each on 16 vCPUs (AMD EPYC)."]}